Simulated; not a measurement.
{"formula": "CuFeO2", "space_group": "R-3m", "property": "a calculation that gave no result", "of": "the optical frequencies, with the atoms that move in each", "method": {"name": "lattice dynamics at Γ, starting from the crystal as relaxed in LAK", "program": "VASP 6.6.1", "in_general": "The harmonic frequencies at the zone centre of the primitive cell are calculated in the ground state's own method and magnetic order, for a metal or an insulator. They leave out the longitudinal shift, anharmonicity and the rest of the zone, so they can't show that a crystal is stable. Against 15 or more crystals' measurements, r²SCAN's and HSE06's highest frequency was typically 2 or 3% off, more if soft. Our DFT code gives the force constants, or VASP the forces on displaced atoms, from which our own scripts take them. The scripts impose the crystal's symmetry and the acoustic sum rule, and find the modes."}, "notes": ["Its times may leave out other runs that it had begun."], "structure": {"cell": {"a": 3.078, "c": 17.254}, "sites": [["Cu", "3a", 0, 0, 0], ["Fe", "3b", 0, 0, 0.5], ["O", "6c", 0, 0, 0.1076]], "relaxed_in": "LAK", "starting_structure": "a measured one from the Crystallography Open Database"}, "notes_on_the_results": {"notes": ["VASP's forces in the displaced cells contradict one another, since two force constants that have to be equal differ by 0.95 eV/Å²."]}, "run_times": {"this_calculation": ["VASP, LAK forces in one displaced cell for Γ phonons, 12 runs (16 atoms, 120 k-points, spin-polarised): 11 to 26 min each on 16 vCPUs, summing to 3.9 h."]}}